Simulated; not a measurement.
{"formula": "Rb2TlAlF6", "space_group": "Fm-3m", "property": "band gap", "method": {"name": "HSE06, without phonons or spin–orbit coupling, but for the values that name the coupling", "program": "dft", "known_error": "In our tests on ten halides of Tl or Pb, HSE06 without spin–orbit coupling missed the measured gap by 0.3 eV on average, either way."}, "notes": ["The change that spin–orbit coupling makes to the gap is from HSE06 made self-consistent with it.", "In our tests on five halides of Tl or Pb, HSE06's gap with the coupling was 0.4 to 1.0 eV narrower than the measured one."], "values": {"band_gap_eV": 6.49, "gap_type": "indirect", "valence_top_at": "W", "conduction_bottom_at": "L", "least_direct_gap_eV": 6.64, "least_direct_gap_at": "L", "band_gap_with_spin_orbit_eV": 6.14, "least_direct_gap_with_spin_orbit_eV": 6.3}, "structure": {"cell": {"a": 8.879}, "sites": [["Rb", "8c", 0.25, 0.25, 0.25], ["Tl", "4a", 0, 0, 0], ["Al", "4b", 0.5, 0.5, 0.5], ["F", "24e", 0.2957, 0, 0]], "relaxed_in": "r²SCAN", "starting_structure": "a calculated one from the Materials Project"}, "ground_state": {"method": "r²SCAN", "program": "dft", "energy_above_hull_meV_per_atom": 14, "band_gap_eV": 5.81, "band_gap_with_spin_orbit_eV": 5.41, "magnetic_order": "none"}, "run_times": {"this_property": ["HSE06 single point with band energies, 2 runs (10 atoms, 3×3×3 k-mesh): 5 s (bands at 5 k-points) and 7 s (bands at 2 k-points) on 16 vCPUs (Intel Xeon).", "HSE06+SOC single point with band energies (10 atoms, 3×3×3 k-mesh, bands at 2 k-points): 41 s on 16 vCPUs (Intel Xeon).", "Together these used 14 vCPU-minutes."]}}